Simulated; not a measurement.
{"formula": "Y2NiRh4B4", "space_group": "Fmmm", "property": "electric field gradients and quadrupole couplings", "method": {"name": "r²SCAN", "program": "our DFT code", "known_error": "In our tests on 74 crystals, 83 quadrupole couplings of various elements lay typically 10% from the measured ones, and within 25% four times in five, though small ones can be far off."}, "notes": ["The gradients are for atoms at rest. Vzz is the tensor's principal value of largest size. A coupling is the size of eQVzz/h, for the isotope's tabulated quadrupole moment Q (Stone, IAEA, INDC(NDS)-0833, 2021). A site's number counts its element's sites in the structure's order.", "The gradient at Ni is less sure than the known error says. In our repeats of gradients over 0.3 × 10²¹ V/m² that passed our other checks, our DFT code's and VASP's sizes differed by over a quarter at 17 of 48 sites of Ni and 12 of 44 of Ir, against 4% of all others."], "caution": "Some of these results are doubtful; see the notes after them.", "structure": {"cell": {"a": 5.415, "b": 9.361, "c": 11.251}, "sites": [["Y", "8i", 0, 0, 0.3585], ["Ni", "4a", 0, 0, 0], ["Rh", "8e", 0.25, 0.25, 0], ["Rh", "8f", 0.25, 0.25, 0.25], ["B", "16m", 0, 0.1479, 0.132]], "relaxed_in": "r²SCAN", "starting_structure": "a calculated one, made by putting other elements into a structure from the Materials Project or the Crystallography Open Database and relaxing it with the learned potential PET-OMat"}, "values": {"sites": {"Y": {"Vzz_1e21_V_per_m2": -8.78, "asymmetry": 0.8}, "Ni": {"Vzz_1e21_V_per_m2": 0.69, "asymmetry": 0.0, "isotope": "61Ni", "quadrupole_coupling_size_MHz": 2.68, "highest_NQR_line_MHz": 1.34}, "Rh1": {"Vzz_1e21_V_per_m2": -3.96, "asymmetry": 0.81}, "Rh2": {"Vzz_1e21_V_per_m2": -3.15, "asymmetry": 0.14}, "B": {"Vzz_1e21_V_per_m2": 0.71, "asymmetry": 0.6, "Vzz_axis": "at 80° to its shortest bond (to Ni)", "isotope": "11B", "quadrupole_coupling_size_MHz": 0.695, "highest_NQR_line_MHz": 0.367}}}, "ground_state": {"method": "r²SCAN", "program": "our DFT code", "energy_above_hull_meV_per_atom": 25, "magnetic_order": "none"}, "notes_on_the_results": {"notes": ["By Löwdin's projections, B's p orbital along the axis of Vzz holds 0.82 electrons, and the two across it 0.89 each on average. These counts move charge from anions to cations, so they compare only between sites with like neighbours, and to about 0.03 electron. In our tests an imbalance of under 0.2 electron followed the gradient poorly.", "At Y, Ni, Rh1 and Rh2, a coarser mesh of k-points may change the gradient by up to a quarter, or by 0.04 × 10²¹ V/m² where it is small.", "Where the asymmetry is near 1, Vzz's sign and axis say little."]}, "run_times": {"this_property": ["Our DFT code, r²SCAN single point with electric field gradients, 2 runs (11 atoms): 11 s (9×9×9 k-mesh) and 18 s (1,372 k-points) on 16 vCPUs (AMD EPYC).", "Our DFT code, r²SCAN single point (11 atoms, 9×9×9 k-mesh): 10 s on 16 vCPUs (AMD EPYC).", "Together these used 10 vCPU-minutes."]}}